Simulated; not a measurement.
{"formula": "C14H14Br2N4Pb", "space_group": "P2/c", "property": "refractive index and optical absorption", "method": {"name": "r²SCAN+rVV10 by independent particles, moved to HSE06's gap, without excitons, local fields, phonons or spin–orbit coupling", "program": "dft", "known_error": "In our tests on 54 crystals with direct gaps over 1.2 eV, it missed the refractive index measured below the gap by 3% on average, while Abbe numbers were about a quarter too high, and absorption near the edge was often only half the measured."}, "notes": ["Local fields would lower the index and the absorption most for light polarised perpendicular to its layers. In our tests on four layered semiconductors, that index less the one within the layers was 0.2 to 0.6 too high, so a large birefringence may be half the real one, and a small one many times too small or of the wrong sign. If p, d or f levels of Pb form a band edge, spin–orbit coupling mixes them, which can brighten a weak or forbidden transition, though not one that parity forbids, and can shrink the spread between polarisations.", "The onsets share the error of HSE06's gap. In our tests on 150 semiconductors to which it gave 1 to 4 eV, HSE06 missed the measured gap by 0.3 eV on average, and was up to about 1 eV too narrow in ionic ones.", "In our tests on five halides of Tl or Pb, HSE06's gap with the coupling was 0.4 to 1.0 eV narrower than the measured one.", "Coordinates of k are in the reciprocal axes of the conventional cell.", "The remaining notes are on the crystal's structure and ground state.", "Without spin–orbit coupling, the gap in r²SCAN+rVV10 of a halide of Tl or Pb is typically about 10% too narrow."], "structure": {"cell": {"a": 15.198, "b": 4.114, "c": 16.477, "beta": 117.26}, "sites": [["Pb", "2e", 0, 0.1483, 0.25], ["C", "4g", 0.1302, 0.0537, 0.9847], ["C", "4g", 0.2045, 0.0971, 0.0731], ["C", "4g", 0.2341, 0.2295, 0.4441], ["C", "4g", 0.2982, 0.0321, 0.5978], ["C", "4g", 0.3124, 0.1982, 0.5304], ["C", "4g", 0.3584, 0.1725, 0.2616], ["C", "4g", 0.3786, -0.0055, 0.6914], ["N", "4g", 0.144, 0.1066, 0.421], ["N", "4g", 0.4634, 0.1143, 0.707], ["H", "4g", 0.0567, 0.1532, 0.9636], ["H", "4g", 0.1879, 0.2305, 0.1211], ["H", "4g", 0.2423, 0.3597, 0.3905], ["H", "4g", 0.294, 0.0633, 0.2641], ["H", "4g", 0.3839, 0.3024, 0.5465], ["H", "4g", 0.3403, 0.4286, 0.2444], ["H", "4g", 0.4227, -0.1572, 0.8283], ["Br", "4g", 0.1166, 0.3496, 0.7069]], "relaxed_in": "r²SCAN+rVV10", "starting_structure": "a measured one from the Crystallography Open Database"}, "values": {"refractive_index_at_long_wavelengths": 1.83, "electronic_permittivity": 3.35, "refractive_index_at_589_nm": 1.91, "refractive_index_at_589_nm_by_polarisation": {"along b": 1.74, "at 12° from c": 1.84, "at 40° from a": 2.15}, "birefringence_at_long_wavelengths": 0.315, "birefringence_at_589_nm": 0.412, "abbe_number": 12, "onset_of_direct_absorption_at_1_per_μm_eV": 2.97, "onset_above_band_gap_eV": 0.04, "onset_of_direct_absorption_at_10_per_μm_eV": 3.66, "direct_absorption_at_589_nm_per_μm": 0, "efficiency_of_an_ideal_solar_cell_0.5_μm_thick_by_direct_absorption_percent": 3.7}, "ground_state": {"method": "r²SCAN+rVV10", "program": "dft", "energy_above_hull_meV_per_atom": 220, "magnetic_order": "none"}, "notes_on_the_results": {"notes": ["Every transition is moved up by 0.74 eV, which makes the least direct gap 2.96 eV, as in HSE06. The band gap in HSE06 is 2.93 eV, and without phonons nothing is absorbed between the two.", "The transition across r²SCAN+rVV10's least direct gap, at a point near k = (0.52, 0.14, −0.06), is weak: its Kane energy 2|p|²/m is 0.01 eV, as a mean over polarisations. The first transition at that point whose mean Kane energy is 1 eV or more lies 0.80 eV higher.", "Some polarisation reaches 1 per μm at 2.96 eV, and at 3.72 eV all of them do, a spread of 0.76 eV. The first polarisation lies at 13° from a and the last along b, 90° apart. In between, the strongest absorption falls back to 0.18 per μm, at 3.52 eV.", "Up to 10 eV, the mean ε₂, smoothed by 0.1 eV, has 5 peaks, of which the lowest in energy and the most prominent are 4.0 at 3.8 eV, 2.3 at 4.3 eV, 5.2 at 6.3 eV and 3.3 at 7.2 eV.", "Sunlight (AM1.5G) offers 2.3 mA/cm² above the band gap of 2.93 eV, of which a film 500 nm thick on a mirror, with no reflection at its front, absorbs 1.5. With only the radiative loss of a perfect absorber with that gap, a film's efficiency would be 3.7%.", "Spin–orbit coupling, which is left out, narrows the band gap by 0.05 eV, but hardly changes the least direct one."]}, "run_times": {"this_property": ["HSE06 single point with band energies (70 atoms, 4 k-points, bands at 8 k-points): 28 s on 32 vCPUs (AMD EPYC).", "r²SCAN+rVV10 single point with independent-particle optics (70 atoms, 21 k-points, 317 bands, k·p interpolation between the k-points): 59 s on 16 vCPUs (AMD EPYC).", "r²SCAN+rVV10 single point with independent-particle optics (70 atoms, 21 k-points, 1 k-point for the optics, 97 empty bands): 45 s on 16 vCPUs (AMD EPYC).", "Together these used 43 vCPU-minutes."]}}